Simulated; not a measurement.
{"formula": "RbPa(PO4)2", "space_group": "P-3", "property": "orbital make-up of the electronic states", "method": {"name": "r²SCAN, with Löwdin's projections of the states", "program": "our DFT code", "known_error": "In our tests on 61 crystals, our DFT code and VASP agreed within 0.05 eV on a centre and 1 point on a share nine times in ten, but another choice of orbitals often changes a share by 10 to 60% of itself, and typically moves a centre by 0.1 eV, or by 0.3 for an early metal's d and 0.7 for a metal's p."}, "notes": ["Our DFT code projects the states on free atoms' orbitals, made orthogonal by Löwdin's method, and our own script averages over energy, so counts and shares are approximate.", "A shell's centre is the mean energy of the middle 80% of its filled states, over all its element's atoms, and its marks are the means around their 10% and 90% points. Its count includes its share of the bonds, so a formally empty shell has one too.", "What a shell has below the lowest energy that is counted, as in the 2s bands of N, O and F, is left out, so its count can be short.", "Energies are from the valence-band top, and states are counted down to −12 eV, or −17 for Rb 4p. A shell may have gaps between its marks, so its centre is a mean and needn't be a level. Weight in a distant band can pull a mark far out, and the centre too.", "In reality the 5f states of Pa are much changed by spin–orbit coupling and by correlation, which are left out, so their figures are only a rough guide.", "The shares of the highest filled and the lowest empty state are means over any states that are degenerate with them. Those within 0.3 eV can differ, since a flatter band nearby can outweigh that state.", "The rest of the states lies in shells that aren't named, such as most elements' outer s, or in no orbital, as between the atoms. Most metals' empty p shells aren't projected on, so their neighbours' counts and shares take in part of that weight.", "The d shell of Pa is wide enough to take in part of the neighbours' states, so its weight in the filled states can be too high.", "These states are calculated without spin–orbit coupling, which would split Rb 4p.", "The remaining notes are on the crystal's structure and ground state.", "Few compounds of Pa have been made, so a missing competing phase is likelier than usual.", "Where empty 5f levels set the gap, that in r²SCAN can be far narrower than a hybrid functional's, and we haven't tested it against measurement.", "With spin–orbit coupling a gap in r²SCAN is usually too narrow, so it needn't be nearer the real one than the gap without."], "structure": {"cell": {"a": 5.265, "c": 8.682}, "sites": [["Rb", "1a", 0, 0, 0], ["Pa", "1b", 0, 0, 0.5], ["P", "2d", "1/3", "2/3", 0.2785], ["O", "2d", "1/3", "2/3", 0.1085], ["O", "6g", 0.0988, 0.3671, 0.3502]], "relaxed_in": "r²SCAN", "starting_structure": "a calculated one from the Alexandria database"}, "values": {"filled_shells": {"Rb 4p": {"electrons_per_atom": 6.0, "centre_eV": -8.03, "lower_mark_eV": -8.2, "upper_mark_eV": -7.9}, "Pa 6d": {"electrons_per_atom": 1.6, "centre_eV": -4.26, "lower_mark_eV": -7.8, "upper_mark_eV": -1.8}, "Pa 5f": {"electrons_per_atom": 1.4, "centre_eV": -2.73, "lower_mark_eV": -5.3, "upper_mark_eV": -0.6}, "P 3p": {"electrons_per_atom": 1.0, "centre_eV": -4.67, "lower_mark_eV": -6.6, "upper_mark_eV": -1.6}, "O 2p": {"electrons_per_atom": 4.9, "centre_eV": -2.55, "lower_mark_eV": -5.9, "upper_mark_eV": -0.3}}, "shares_within_0.3_eV_of_the_valence_band_top_percent": {"O 2p": 94, "Pa 5f": 2, "P 3p": 1, "Pa 6d": 1, "the rest": 3}, "shares_within_0.3_eV_of_the_conduction_band_bottom_percent": {"Pa 5f": 99, "the rest": 1}, "shares_of_the_highest_filled_state_percent": {"O 2p": 94, "Pa 5f": 2, "P 3p": 1, "the rest": 3}, "shares_of_the_lowest_empty_state_percent": {"Pa 5f": 99}}, "ground_state": {"method": "r²SCAN", "program": "our DFT code", "energy_above_hull_meV_per_atom": 0, "magnetic_order": "none"}, "notes_on_the_results": {"notes": ["The highest energy at which Rb 4p holds most of the states is −7.86 eV, with no empty range between that and the next filled states."]}, "run_times": {"this_property": ["Our DFT code, r²SCAN single point with density of states (12 atoms, 108 k-points, 1,008-point k-mesh for the density of states): 16 s on 16 vCPUs (AMD EPYC)."]}}